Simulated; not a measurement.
{"formula": "CaMnIn5", "space_group": "P4/mmm", "property": "optical response and colour of a metal", "method": {"name": "r²SCAN", "program": "dft", "known_error": "In our tests on 21 metals, its reflectance near 633 nm missed the measured one by 4 percentage points in the median, but by 19 to 28 in copper, TiN and AuAl₂, and in an earlier test by 38 in VN."}, "notes": ["The spectrum is that of independent particles, without local fields or spin–orbit coupling. The free electrons' damping isn't calculated, but taken as 0.1 eV. The transitions between bands are smeared by 0.1 eV, and their lifetimes, which would smooth peaks and dips, are left out.", "A reflectance is a flat surface's at normal incidence, and the colour is that of its mirror reflection in daylight. They and ε are means over polarisations. The film is free-standing and has that mean ε, and the sunlight is AM1.5G. The sphere is far smaller than the wavelength, and a value for a range is a mean over photon energy.", "These are the figures of the magnetic order that is given, and can change much with that order. The plasma energy and colour can be far off if the moments are false.", "The lowest plasmon is taken as the first energy at which ε₁ rises through zero with an ε₂ under 2, or under 5 if that zero is sharp. The strongest peak of energy loss can lie far higher. Over 8 eV ε₁ often grazes zero, so the plasmon can be many eV wide, and another zero could have counted. Its energy hasn't been tested against measurement.", "The remaining notes are on the crystal's structure and ground state.", "r²SCAN can give a metal moments that are too large, or that the real one lacks, and can choose the wrong order."], "caution": "The crystal's structure or ground state is in some doubt; see the notes after the results.", "values": {"unscreened_plasma_energy_of_free_electrons_eV": 5.45, "least_unscreened_plasma_energy_over_polarisations_eV": 5.07, "polarisation_of_plasmon_and_onset": "along c", "lowest_plasmon_eV": 11.7, "interband_onset_eV": null, "reflectance_percent": {"450 nm": 70, "550 nm": 71, "633 nm": 69, "650 nm": 68}, "permittivity_at_633_nm": {"ε1": -13, "ε2": 26}, "interband_ε2": {"0.5 eV": 70, "0.75 eV": 52, "1 eV": 55, "1.25 eV": 37, "1.5 eV": 32, "2 eV": 26, "3 eV": 10, "5 eV": 4.9}, "plasmonic_quality_−ε1/ε2_at_633_nm": 0.49, "colour_CIELAB": {"L*": 87, "a*": -1, "b*": 0, "C*": 1}, "sunlight_absorbed_by_an_opaque_piece_percent": 28, "daylight_through_a_10_nm_film_percent": 17, "width_of_hyperbolic_range_eV": 0.0, "absorption_of_a_small_sphere_in_water_um2_per_um3": {"400 to 700 nm": 12, "700 to 1350 nm": 3.5}, "mean_interband_ε2_from_800_to_2500_nm": 47}, "structure": {"cell": {"a": 4.738, "c": 7.594}, "sites": [["Ca", "1a", 0, 0, 0], ["Mn", "1b", 0, 0, 0.5], ["In", "1c", 0.5, 0.5, 0], ["In", "4i", 0, 0.5, 0.2969]], "relaxed_in": "r²SCAN", "starting_structure": "a calculated one from the Alexandria database"}, "ground_state": {"method": "r²SCAN", "program": "dft", "energy_above_hull_meV_per_atom": 16, "magnetic_order": "ferromagnetic", "kind_of_order_is_decided_in_this_method": false}, "notes_on_the_results": {"notes": ["The free electrons' plasma energy is 5.45 eV (5.1 across c and 6.1 along c). The plasmon is given for light polarised along c, where the crystal conducts best. With the transitions between bands, the lowest plasmon lies at 11.70 eV, where that polarisation's ε₁ rises through zero and ε₂, with the free electrons' part, is 0.27.", "For light polarised along c, the ε₂ of the transitions between bands is already over 1 at 0.3 eV, the lowest energy that is looked at, so no onset is given. A clear window, in which it stays under 1 just above the plasmon, is looked for only where the plasmon lies under 5 eV.", "At 633 nm, depending on the polarisation, it reflects 67% across c and 72% along c, a contrast of 5 points.", "The absorption of a small sphere of it in water has no strong, clear peak between 0.5 and 5 eV, but rises to 106 μm² per μm³ by 5 eV. The sphere's plasmon needs ε₁ near −3.5 and a small ε₂.", "The remaining notes are on the crystal's structure and ground state.", "The magnetic order is undecided, since the lowest states are too close to rank with confidence."]}, "run_times": {"this_property": ["r²SCAN single point with independent-particle optics (7 atoms, 512 k-points, 107 bands, k·p interpolation between the k-points, spin-polarised): 2.5 min on 4 vCPUs (AMD EPYC)."]}}